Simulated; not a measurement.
{"formula": "MgPd3Au4", "space_group": "C222", "property": "relaxed structure and formation energy", "method": {"name": "r²SCAN", "program": "dft", "known_error": "On alloys and other crystals with few anions or none in our tests, it missed measured formation enthalpies by 0.05 eV per atom and volumes by 1.5% on average. Its competing phases and elements may have used any of our builds. Put on one zero, their energies agreed within 0.13 meV per atom in nine of ten, but about one magnetic run in fifty ended in another state."}, "notes": ["A learned potential took the relaxation's first steps, and DFT finished it. No distortion of lower symmetry was looked for, except any that an order of spins or orbitals brings, so the crystal may be unstable against one.", "The values with spin–orbit coupling rest on a further run, with no atom moved. All the others leave it out.", "The hull is built from a list of measured and predicted phases of these elements, in the same method. Most of those were relaxed by a learned potential and then loosely by DFT, which in a few left the potential's cell as it was.", "In our tests the cohesive energies of 22 transition metals missed by 0.4 eV per atom on average, and a compound carries its elements' errors in proportion.", "The states at the Fermi level are averaged over about 0.1 eV.", "A label such as Pd1 counts that element's sites, in the structure's order.", "The formation energy is relative to hcp Mg, fcc Pd (ferromagnetic in r²SCAN, unlike the real metal; the moments lower that metal by about 10 meV per Pd atom) and fcc Au.", "Our list of phases has no other structure of this formula, so none was compared."], "structure": {"cell": {"a": 5.707, "b": 7.987, "c": 5.732}, "sites": [["Mg", "2a", 0, 0, 0], ["Pd", "2b", 0, 0.5, 0], ["Pd", "4k", 0.25, 0.25, 0.2482], ["Au", "2c", 0.5, 0, 0.5], ["Au", "2d", 0, 0, 0.5], ["Au", "4k", 0.25, 0.25, 0.7591]], "relaxed_in": "r²SCAN", "before_relaxation": {"source": "a calculated one from the Alexandria database", "space_group": "C222", "cell": {"a": 5.709, "b": 8.13, "c": 5.791}, "sites": [["Mg", "2a", 0, 0, 0], ["Pd", "2b", 0, 0.5, 0], ["Pd", "4k", 0.25, 0.25, 0.2485], ["Au", "2c", 0.5, 0, 0.5], ["Au", "2d", 0, 0, 0.5], ["Au", "4k", 0.25, 0.25, 0.7595]]}}, "values": {"formation_energy_eV_per_atom": -0.314, "energy_above_hull_meV_per_atom": 17, "cohesive_energy_eV_per_atom": 3.78, "band_gap_eV": 0.0, "states_at_fermi_level_per_eV_per_atom": 0.34, "unenhanced_sommerfeld_coefficient_mJ_per_K2_per_mol_of_atoms": 0.8, "density_g_per_cm3": 14.38, "volume_Å3_per_atom": 16.33, "magnetic_order": "none", "formation_energy_with_spin_orbit_eV_per_atom": -0.32, "band_gap_with_spin_orbit_eV": 0.0, "states_at_fermi_level_with_spin_orbit_per_eV_per_atom": 0.36, "dimensions_of_bonding": 3, "is_polar": false, "nearest_neighbours_Å": {"Pd–Au": 2.8, "Mg–Au": 2.82}, "neighbours": {"Mg": "6 Au (4 at 2.82 and 2 at 2.87 Å) and 6 Pd (4 at 2.84 and 2 at 2.85 Å) [cuboctahedron]", "Pd1": "6 Au (4 at 2.82 and 2 at 2.87 Å), 4 Pd at 2.84 Å and 2 Mg at 2.85 Å [cuboctahedron]", "Pd2": "8 Au (1 at 2.80, 6 at 2.85 and 1 at 2.93 Å), 2 Mg at 2.84 Å and 2 Pd at 2.84 Å [cuboctahedron]", "Au1": "6 Pd (4 at 2.85 and 2 at 2.87 Å) and 6 Au (2 at 2.85 and 4 at 2.87 Å) [cuboctahedron]", "Au2": "4 Pd at 2.85 Å, 6 Au (2 at 2.85 and 4 at 2.87 Å) and 2 Mg at 2.87 Å [cuboctahedron]", "Au3": "6 Pd at 2.80 to 2.93 Å, 2 Mg at 2.82 Å and 4 Au at 2.87 Å [cuboctahedron]"}, "lowest_mixture_of_other_formulas": [{"formula": "Pd4Au7", "space_group": "P-1", "share_of_atoms": 0.485, "formation_energy_eV_per_atom": -0.107, "structure_is_by_analogy": true}, {"formula": "Mg2Pd3Au3", "space_group": "Pmmm", "share_of_atoms": 0.471, "formation_energy_eV_per_atom": -0.554, "structure_is_from": "OQMD"}, {"formula": "MgPd3Au2", "space_group": "Cmmm", "share_of_atoms": 0.044, "formation_energy_eV_per_atom": -0.414, "structure_is_by_analogy": true}], "energy_above_that_mixture_meV_per_atom": 17}, "notes_on_the_results": {"notes": ["The relaxed crystal is itself among the listed phases, one from Alexandria.", "No lower state came from starting with parallel spins."]}, "run_times": {"relaxation_and_ground_state": ["The learned potential PET-MAD, first guess at the structure, which DFT may not use (8 atoms): 17 s on 4 vCPUs (AMD EPYC).", "r²SCAN single point, 5 runs (8 atoms): from 15 s (72 k-points, spin-polarised) to 40 s (700 k-points) on 4 vCPUs (AMD EPYC), summing to 2.0 min.", "r²SCAN relaxation, 2 runs (8 atoms): 20 s (320 k-points, 6 steps) and 23 s (700 k-points, 5 steps) on 16 vCPUs (AMD EPYC).", "r²SCAN single point with band energies (8 atoms, 384 k-points, bands at 256 k-points): 18 s on 16 vCPUs (AMD EPYC).", "r²SCAN single point with density of states (8 atoms, 180 k-points, 1,440-point k-mesh for the density of states): 20 s on 16 vCPUs (AMD EPYC).", "r²SCAN+SOC single point with density of states (8 atoms, 180 k-points, 1,440-point k-mesh for the density of states): 40 s on 16 vCPUs (AMD EPYC).", "Together these used 41 vCPU-minutes."]}}